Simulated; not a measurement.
{"formula": "Cu3PuSe3", "space_group": "R-3", "property": "Bader charges", "method": {"name": "r²SCAN, with Bader's analysis of the density", "program": "our DFT code", "known_error": "In our tests on over 100 crystals, our DFT code's and VASP's mean charges of an element differed by 0.01 e in the median, and by about 0.3 e at most, in perchlorates, where our DFT code's match a calculation with all the electrons."}, "notes": ["A Bader charge is not an oxidation state: in a salt it's usually smaller, and in an alloy it also counts how the atoms share the space.", "Our own script averages the atoms' charges, and gives any maximum of the density on a bond between two like atoms of a non-metal or metalloid to those atoms.", "The values leave out spin–orbit coupling.", "The remaining notes are on the crystal's structure and ground state.", "A partly filled 5f shell has several states in r²SCAN, and a calculation can end in one that is up to 0.1 eV per atom above the lowest, with another gap and another ranking of the magnetic orders.", "r²SCAN puts the filled 5f levels of plutonium too high and the empty ones too low, so the real gap may be much wider than r²SCAN's.", "r²SCAN can choose the wrong magnetic order, or give one to a crystal that really has none."], "caution": "The crystal's structure or ground state is in some doubt; see the notes after the results.", "values": {"mean_charges_e": {"Cu": 0.38, "Pu": 1.61, "Se": -0.92}, "mean_basin_volumes_Å3": {"Cu": 14.0, "Pu": 20.8, "Se": 26.6}}, "structure": {"cell": {"a": 7.009, "c": 20.133}, "sites": [["Cu", "18f", 0.0029, 0.351, 0.125], ["Pu", "6c", 0, 0, 0.3336], ["Se", "18f", 0.0013, 0.3248, 0.915]], "relaxed_in": "r²SCAN", "starting_structure": "a calculated one from the Alexandria database"}, "ground_state": {"method": "r²SCAN", "program": "our DFT code", "energy_above_hull_meV_per_atom": 11, "magnetic_order": "antiferromagnetic"}, "notes_on_the_results": {"notes": ["The remaining notes are on the crystal's structure and ground state.", "The ground state's moments on plutonium are the spins alone, without the orbital moments that spin–orbit coupling brings. The real moments on plutonium, and their order, may be quite different, or they may vanish.", "In its magnetic order, a distortion strains the crystal by up to 0.9% and shifts atoms by up to 0.07 Å, which is averaged out in the structure that is given.", "The ground state's band edges weren't searched for again with spin–orbit coupling, so its gap with that may be too wide."]}, "run_times": {"this_property": ["Our DFT code, r²SCAN single point with Bader charges (28 atoms, 100 k-points, spin-polarised): 14 min on 16 vCPUs (Intel Xeon)."]}}